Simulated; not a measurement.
{"formula": "Nb2CAs", "space_group": "P6_3/mmc", "property": "the optical frequencies, with the atoms that move in each", "method": {"name": "lattice dynamics at Γ, starting from the crystal as relaxed in optB88-vdW", "program": "VASP 6.6.1", "run_in": "optB88-vdW", "as_run": ["VASP calculated the vibrations at Γ from displacements in optB88-vdW, for the relaxed crystal."], "in_general": "The harmonic frequencies at the zone centre of the primitive cell are calculated in the ground state's own method and magnetic order, for a metal or an insulator. They leave out the longitudinal shift, anharmonicity and the rest of the zone, so they can't show that a crystal is stable. Against 15 or more crystals' measurements, r²SCAN's and HSE06's highest frequency was typically 2 or 3% off, more if soft. Our DFT code gives the force constants, or VASP the forces on displaced atoms, from which our own scripts take them. The scripts impose the crystal's symmetry and the acoustic sum rule, and find the modes."}, "notes": ["VASP calculated the vibrations at Γ from displacements in optB88-vdW, for the relaxed crystal."], "structure": {"cell": {"a": 3.347, "c": 11.965}, "sites": [["Nb", "4f", "1/3", "2/3", 0.5942], ["C", "2a", 0, 0, 0], ["As", "2c", "1/3", "2/3", 0.25]], "relaxed_in": "optB88-vdW", "starting_structure": "a calculated one from the Materials Project"}, "values": {"lowest_optical_vibration_at_Γ_in_cm⁻¹": 110, "highest_vibration_at_Γ_without_the_longitudinal_shift_in_cm⁻¹": 596}, "notes_on_the_results": {"notes": ["Optical vibrations at Γ in cm⁻¹, each with the element that has the largest share of its kinetic energy: 110 (×2, 94% Nb), 130 (×2, 67% As), 148 (97% Nb), 186 (61% As), 191 (×2, 100% Nb), 198 (×2, 73% As), 228 (×2, 67% Nb), 249 (71% As), 268 (100% Nb), 279 (61% Nb), 521 (96% C), 523 (97% C), 589 (×2, 94% C), 596 (×2, 94% C).", "Each element's frequency in cm⁻¹, if one of its atoms moved in every primitive cell, all in step, with the other atoms held, as a root mean square over sites and directions: Nb 197, C 555 and As 189. That leaves out the forces between an atom and its own copies, the nearest 3.3 Å away, so an atom that moved alone could be far faster. The root mean square of all the frequencies at Γ, with the three acoustic ones as zero, is 325 cm⁻¹."]}, "run_times": {"this_calculation": ["VASP, optB88-vdW forces in one displaced cell for Γ phonons, 5 runs (8 atoms, 1,125 k-points): 3.7 to 8.8 min each on 16 vCPUs, summing to 33 min."]}}